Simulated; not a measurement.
{"formula": "InCrF6", "space_group": "R-3", "property": "electric field gradients and quadrupole couplings", "method": {"name": "r²SCAN+U (U = 1 eV on Cr)", "program": "dft", "known_error": "In our tests on 74 crystals, none a known magnet or with a U, 83 quadrupole couplings lay typically 10% from the measured ones, but small ones can be far off, and in four salts with nearly degenerate d orbitals Fe's Mössbauer splittings were mostly 1.6 to 3 times too large."}, "notes": ["The gradients are for atoms at rest. Vzz is the tensor's principal value of largest size. A coupling is the size of eQVzz/h, for the isotope's tabulated quadrupole moment Q (Stone, IAEA, INDC(NDS)-0833, 2021).", "Spin–orbit coupling is left out, which can move the gradients at and beside In. In our tests it moved some heavy elements' by next to nothing, and Bi's in Bi₂Se₃ by over half.", "The gradients are those of the magnetic state, whose order, uneven filling of the orbitals or slight distortion can give a site a gradient or an asymmetry that the structure's symmetry forbids. Where it makes a site's atoms differ, the largest is given. An NQR line leaves out the hyperfine field of that order, which would split it.", "The remaining notes are on the crystal's structure and ground state.", "In our tests on five chlorides and bromides, the gap in r²SCAN with a U was up to 1.5 eV too narrow. We have tested no fluoride, whose gap may be several eV too narrow.", "r²SCAN+U can choose the wrong magnetic order, or give one to a crystal that really has none."], "caution": "The crystal's structure or ground state is in some doubt; see the notes after the results.", "values": {"sites": {"In": {"Vzz_1e21_V_per_m2": -1.17, "asymmetry": 0.0, "Vzz_axis": "along c", "isotope": "115In", "quadrupole_coupling_size_MHz": 21.9, "highest_NQR_line_MHz": 3.64}, "Cr": {"Vzz_1e21_V_per_m2": -0.28, "asymmetry": 0.0, "isotope": "53Cr", "quadrupole_coupling_size_MHz": 1.02, "highest_NQR_line_MHz": 0.512}, "F": {"Vzz_1e21_V_per_m2": 12.3, "asymmetry": 0.29}}}, "structure": {"cell": {"a": 5.101, "c": 13.919}, "sites": [["In", "3a", 0, 0, 0], ["Cr", "3b", 0, 0, 0.5], ["F", "18f", 0.0171, 0.3747, 0.2466]], "relaxed_in": "r²SCAN+U (U = 1 eV on Cr)", "starting_structure": "a calculated one, made by putting other elements into a structure from the Materials Project or the Crystallography Open Database and relaxing it with the learned potential PET-OMat"}, "ground_state": {"method": "r²SCAN+U", "program": "dft", "energy_above_hull_meV_per_atom": 0, "magnetic_order": "ferromagnetic", "kind_of_order_is_decided_in_this_method": false}, "notes_on_the_results": {"notes": ["By Löwdin's projections, In's p orbital along the axis of Vzz holds 0.32 electrons, and the two across it 0.31 each on average. These counts move charge from anions to cations, so they compare only between sites with like neighbours, and to about 0.03 electron. In our tests an imbalance of under 0.2 electron followed the gradient poorly.", "The remaining notes are on the crystal's structure and ground state.", "The magnetic order is undecided, since the lowest states are too close to rank with confidence.", "The gap depends on the order: in r²SCAN+U and on the same k-points, another state, with opposed spins and no net moment, has a gap that is 0.21 eV wider."]}, "run_times": {"this_property": ["r²SCAN+U single point with electric field gradients (8 atoms, 8×8×8 k-mesh, spin-polarised): 31 s on 4 vCPUs (AMD EPYC).", "r²SCAN+U single point (8 atoms, 8×8×8 k-mesh, spin-polarised): 30 s on 4 vCPUs (AMD EPYC).", "Together these used 4.1 vCPU-minutes."]}}